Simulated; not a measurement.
{"formula": "CaV2O6", "space_group": "C2/m", "property": "an insulator's quasiparticle gap, as photoemission measures it", "method": {"name": "G₀W₀, starting from the crystal as relaxed in r²SCAN", "program": "dft", "settings": {"start": "HSE06"}, "as_run": ["G₀W₀ from HSE06, by the DFT code, on the structure that r²SCAN relaxed in the DFT code, with the screening's full dependence on frequency and without spin–orbit coupling or phonons."], "by_quantity": ["band gap, least direct gap: G₀W₀ from HSE06"], "in_general": "One step of many-body perturbation theory corrects a starting functional's band edges for screened exchange and correlation. Excitons, phonons and spin–orbit coupling, which usually lower absorption edges, are left out. Started from r²SCAN it averaged 0.1 eV above 24 simple solids' measured gaps, and started from HSE06 0.3, scattering by 0.2. Those tests extrapolated the basis, where this calculation takes the DFT code's correction for it, and their errors needn't hold where compact d or f levels form a band edge. The DFT code calculates the quasiparticle levels. Our own scripts extrapolate them in k-points, apply the DFT code's correction for the incomplete basis, interpolate the corrections onto the crystal's denser bands, and for heavy atoms may estimate spin–orbit coupling from its effect in r²SCAN."}, "notes": ["G₀W₀ from HSE06, by the DFT code, on the structure that r²SCAN relaxed in the DFT code, with the screening's full dependence on frequency and without spin–orbit coupling or phonons."], "caution": "Some of these results are doubtful; see the notes after them.", "values": {"band_gap_by_G₀W₀_from_HSE06_in_eV": 5.34, "least_direct_gap_by_G₀W₀_from_HSE06_in_eV": 5.43, "excess_of_the_least_direct_gap_over_the_band_gap_by_G₀W₀_from_HSE06_in_eV": 0.09}, "structure": {"cell": {"a": 10.114, "b": 3.636, "c": 7.131, "beta": 103.5}, "sites": [["Ca", "2a", 0, 0, 0], ["V", "4i", 0.2362, 0, 0.6712], ["O", "4i", 0.0902, 0, 0.7284], ["O", "4i", 0.246, 0, 0.3964], ["O", "4i", 0.3601, 0, 0.874]], "relaxed_in": "r²SCAN", "starting_structure": "a calculated one from the Materials Project"}, "notes_on_the_results": {"notes": ["Band gap by G₀W₀: 5.34 eV, indirect, from the zone-boundary point k = (1, 0, 0) to the zone-boundary point k = (0.5, 0.5, 0). The least direct gap is 5.43 eV, at the zone-boundary point k = (0.5, 0.5, 0). Here k is in the reciprocal axes of the conventional cell.", "In HSE06, G₀W₀'s two edge states lie 4.51 eV apart. With bare exact exchange in place of HSE06's exchange and correlation they would lie 15.6 eV apart, so screening takes back 10.3 eV. The quasiparticles' weights Z are 0.76 at the top and 0.76 at the bottom.", "Convergence: 48 k-points, with the screening and the empty bands cut off at 100 eV, give an unconverged 5.63 eV between the final edge states. Extrapolating the mesh, from 24 and 48 points, changes that by −0.01 eV. The DFT code's own correction for the incomplete basis, taken from two further runs on that finer mesh, one without it and one with it and with the program's own choice of bands and screening cutoff, changes those states' separation by −0.29 eV. The numerical error is about ±0.25 eV, mostly from the basis. That error's share from the basis isn't measured for this crystal, but is taken as 40% of the correction, and at least 0.25 eV.", "The compact d levels of V converge very slowly with the basis in GW, so where they form a band edge, the gap rests on the DFT code's correction for that basis, and may be off by a few tenths of an eV. But its accuracy isn't established for V, where the error may be larger."], "on_the_method": {"caveats": ["The compact d levels of V converge very slowly with the basis in GW, so where they form a band edge, the gap rests on the DFT code's correction for that basis, and may be off by a few tenths of an eV. But its accuracy isn't established for V, where the error may be larger.", "The numerical error is about ±0.25 eV, mostly from the basis. That error's share from the basis isn't measured for this crystal, but is taken as 40% of the correction, and at least 0.25 eV."], "uncertainty_of_the_calculation": {"band gap": "0.25 eV"}}}, "run_times": {"this_calculation": ["G₀W₀@HSE06 quasiparticle energies with their ground state (9 atoms, 24 k-points, 326 bands, 100 eV screening cutoff): 68 s on 4 vCPUs (Intel Xeon).", "G₀W₀@HSE06 quasiparticle energies with their ground state (9 atoms, 48 k-points, 326 bands, 100 eV screening cutoff): 25 s on 16 vCPUs (Intel Xeon).", "G₀W₀@HSE06 quasiparticle energies without the basis correction, with their ground state (9 atoms, 48 k-points, 326 bands, 100 eV screening cutoff): 2.8 min on 4 vCPUs (Intel Xeon).", "G₀W₀@HSE06 quasiparticle energies with the basis correction, with their ground state (9 atoms, 48 k-points, 230 bands, 101 eV screening cutoff): 2.6 min on 4 vCPUs (Intel Xeon).", "r²SCAN single point with band energies (9 atoms, 100 k-points, bands at 15 k-points): 11 s on 4 vCPUs (Intel Xeon).", "Together these used 33 vCPU-minutes."]}}